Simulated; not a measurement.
{"formula": "Ca6CuZn2", "space_group": "Immm", "property": "relaxed structure and formation energy", "method": {"name": "r²SCAN", "program": "dft", "known_error": "On alloys and other crystals with few anions or none in our tests, it missed measured formation enthalpies by 0.05 eV per atom and volumes by 1.5% on average. Its competing phases and elements may have used any of our builds. Put on one zero, their energies agreed within 0.13 meV per atom in nine of ten, but about one magnetic run in fifty ended in another state."}, "notes": ["The hull is built from a list of measured and predicted phases of these elements, in the same method. Most of those were relaxed by a learned potential and then loosely by DFT, which in a few left the potential's cell as it was.", "In our tests the cohesive energies of 22 transition metals missed by 0.4 eV per atom on average, and a compound carries its elements' errors in proportion.", "The states at the Fermi level are averaged over about 0.1 eV.", "A label such as Ca1 counts that element's sites, in the structure's order.", "The formation energy is relative to fcc Ca, fcc Cu and hcp Zn.", "Our list of phases has no other structure of this formula, so none was compared."], "caution": "Some of these results are doubtful; see the notes after them.", "structure": {"cell": {"a": 10.228, "b": 10.103, "c": 10.632}, "sites": [["Ca", "8l", 0, 0.3104, 0.3349], ["Ca", "8m", 0.1846, 0, 0.2578], ["Ca", "8n", 0.1715, 0.2629, 0], ["Cu", "2a", 0, 0, 0], ["Cu", "2c", 0.5, 0.5, 0], ["Zn", "4e", 0.326, 0, 0], ["Zn", "4j", 0.5, 0, 0.3852]], "relaxed_in": "r²SCAN", "before_relaxation": {"source": "a calculated one from the Alexandria database", "space_group": "Immm", "cell": {"a": 10.127, "b": 10.23, "c": 10.649}, "sites": [["Ca", "8l", 0, 0.2972, 0.3282], ["Ca", "8m", 0.1919, 0, 0.2529], ["Ca", "8n", 0.1756, 0.2606, 0], ["Cu", "2a", 0, 0, 0], ["Cu", "2c", 0.5, 0.5, 0], ["Zn", "4e", 0.3535, 0, 0], ["Zn", "4j", 0.5, 0, 0.382]]}}, "values": {"formation_energy_eV_per_atom": -0.068, "energy_above_hull_meV_per_atom": 74, "cohesive_energy_eV_per_atom": 2.22, "band_gap_eV": 0.0, "states_at_fermi_level_per_eV_per_atom": 0.76, "unenhanced_sommerfeld_coefficient_mJ_per_K2_per_mol_of_atoms": 1.79, "density_g_per_cm3": 2.63, "volume_Å3_per_atom": 30.52, "magnetic_order": "ferromagnetic", "kind_of_order_is_decided_in_this_method": true, "net_moment_μB_per_formula_unit": 0.28, "dimensions_of_bonding": 3, "is_polar": false, "nearest_neighbours_Å": {"Zn–Zn": 2.44, "Ca–Zn": 3.02, "Ca–Cu": 3.18}, "neighbours": {"Ca1": "3 Zn (1 at 3.02 and 2 at 3.15 Å), 10 Ca at 3.51 to 4.00 Å and 1 Cu at 3.59 Å", "Ca2": "2 Zn at 3.10 and 3.50 Å, 2 Cu at 3.19 and 3.33 Å and 9 Ca at 3.75 to 3.88 Å", "Ca3": "3 Zn (1 at 3.09 and 2 at 3.21 Å), 1 Cu at 3.18 Å and 9 Ca at 3.51 to 4.00 Å", "Cu1": "8 Ca (4 at 3.18 and 4 at 3.33 Å) and 2 Zn at 3.33 Å", "Cu2": "8 Ca (4 at 3.19 and 4 at 3.59 Å)", "Zn1": "8 Ca (2 at 3.09, 2 at 3.10 and 4 at 3.15 Å) and 1 Cu at 3.33 Å", "Zn2": "1 Zn at 2.44 Å and 8 Ca (2 at 3.02, 4 at 3.21 and 2 at 3.50 Å)"}, "lowest_mixture_of_other_formulas": [{"formula": "Ca2Zn", "space_group": "I4/mmm", "share_of_atoms": 0.667, "formation_energy_eV_per_atom": -0.171, "structure_is_by_analogy": true}, {"formula": "Ca2Cu", "space_group": "Pnma", "share_of_atoms": 0.333, "formation_energy_eV_per_atom": -0.084, "structure_is_from": "the Materials Project"}], "energy_above_that_mixture_meV_per_atom": 74}, "notes_on_the_results": {"notes": ["DFT reaches this structure both by itself and after a learned potential has taken the relaxation's first steps. No distortion of lower symmetry was looked for, except any that an order of spins or orbitals brings, so the crystal may be unstable against one.", "DFT often gives a metal weak moments that the real one lacks, so this one's may not be real."]}, "run_times": {"relaxation_and_ground_state": ["The learned potential PET-MAD, first guess at the structure, which DFT may not use (18 atoms): 11 s on 4 vCPUs (Intel Xeon).", "r²SCAN single point, 3 runs (18 atoms): from 30 s (72 k-points, light settings) to 74 s (3×3×3 k-mesh, spin-polarised) on 4 vCPUs (Intel Xeon), summing to 2.7 min.", "r²SCAN single point, 10 runs: from 14 s (18 atoms, 192 k-points) to 5.0 min (36 atoms, 32 k-points, spin-polarised, light settings) on 16 vCPUs (Intel Xeon), summing to 15 min.", "r²SCAN relaxation, 3 runs (18 atoms): from 23 s (72 k-points, 7 steps) to 75 s (72 k-points, spin-polarised, 5 steps) on 16 vCPUs (Intel Xeon), summing to 2.4 min.", "r²SCAN single point with band energies (18 atoms, 192 k-points, bands at 107 k-points, spin-polarised): 2.4 min on 16 vCPUs (Intel Xeon).", "Together these used 5.4 vCPU-hours."]}}